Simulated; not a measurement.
{"material": "amorphous Hf₀.₈Y₀.₂O₁.₉ on 4H-SiC", "family": "amorphous insulators on GaN and silicon carbide", "design": {"channel": "4H-SiC", "host": "Hf", "guest": "Y", "share": 0.2, "nitrogen": 0}, "what": "one cell of amorphous Hf₀.₈Y₀.₂O₁.₉", "formula": "Hf24Y6O57", "method": "Quenched from the melt with the learned potential PET-MAD, which also gave the vibrations, and relaxed with its cell in r²SCAN (our DFT code). The gap with vibrations is from one snapshot, so its difference from the gap at rest is noisy. A gap is at Γ. It passes over one filled level for every 20 anions, and up to as many empty ones that are spread over fewer than ten atoms. The optical permittivity is from r²SCAN in VASP.", "check_against_measurements": {"summary": "Barriers for holes were compared with 18 photoemission values from three groups, mostly of simple oxides on GaN. A change of insulator within one group's values was 0.63 eV off, against 1.03 eV for predicting no change, but among the metal oxides alone it was hardly better than predicting no change. Barriers for electrons failed the same check (1.6 eV off, no better than no change), and oxynitrides, the interface's own dipole and the other properties are unchecked.", "properties": {"barrier for holes": {"bar": "missed, with an error in a change of 0.63 eV, where 0.5 was allowed and predicting no change gives 1.03", "least_change_taken_as_resolved": "0.65 eV"}}, "failed": {"barrier for electrons": "an error in a change of 1.63 eV, against a bar of 0.50 and 1.60 for predicting no change"}}, "known_limit": "Against 12 measured cases on GaN and SiC, ten of this method's conduction edges were within about 0.8 eV, as often high as low. MgO's was about 3 eV too low, and that of an oxide of Al and Ti 1.5 eV too high. So a change in the barrier for electrons between insulators was no better than predicting none.", "caveats": ["By our own rule, a cell is partly crystallised if its cations' strongest Bragg peak is over half a perfect crystal's. Glassy ones have 0.15 to 0.4 of it, and some lie between.", "The hybrid's gaps of these glasses can miss those of real films by about 2 eV either way. Silica's is 9.9 eV against a measured 8.9 (Afanas'ev and Stesmans, 2000), and MgO's barriers on GaN are 2.3 eV for holes and 0.1 for electrons, against a measured 1.2 and 2.8 (Supardan and colleagues, 2019)."], "quench_ps": 13.8, "partly_crystallised": true, "density_g_cm3": 7.995, "optical_permittivity_zz": 3.971, "gap_ev": {"r2scan": 4.465, "hse06": 5.541, "dielectric_dependent_pbe0": 6.314, "dielectric_dependent_pbe0_with_vibrations": 6.134}, "cations": {"Hf": {"anions_around": 6.5, "median_bond_angstrom": 2.121}, "Y": {"anions_around": 7.0, "median_bond_angstrom": 2.359}}, "largest_force_left_ev_angstrom": 0.023, "structure_from_learned_potential": {"lattice_angstrom": [[10.636, 0.0, 0.0], [0.0, 10.636, 0.0], [0.0, 0.0, 10.636]], "sites_fractional": [["Hf", 0.5093, 0.167, 0.7925], ["O", 0.4412, 0.6557, 0.3405], ["O", 0.3438, 0.0669, 0.0848], ["Hf", 0.5556, 0.8284, 0.3255], ["O", 0.5084, 0.2279, 0.0131], ["O", 0.4073, 0.5951, 0.755], ["O", 0.2221, 0.7069, 0.9199], ["O", 0.6083, 0.9058, 0.1616], ["Hf", 0.2728, 0.0506, 0.2659], ["O", 0.8951, 0.4808, 0.1207], ["O", 0.9991, 0.7159, 0.3829], ["Y", 0.2533, 0.7383, 0.3962], ["Hf", 0.984, 0.8778, 0.2674], ["O", 0.644, 0.4474, 0.0963], ["Y", 0.5404, 0.1778, 0.4498], ["O", 0.899, 0.2464, 0.0282], ["O", 0.6292, 0.742, 0.4846], ["Hf", 0.9931, 0.4129, 0.9543], ["Hf", 0.7539, 0.0399, 0.2575], ["O", 0.8981, 0.5098, 0.3673], ["Hf", 0.2782, 0.3321, 0.3674], ["Hf", 0.2577, 0.7111, 0.7196], ["O", 0.8938, 0.9814, 0.1234], ["O", 0.1284, 0.264, 0.9491], ["O", 0.1279, 0.9614, 0.1692], ["Hf", 0.7895, 0.6715, 0.4105], ["O", 0.1542, 0.4791, 0.3584], ["O", 0.1208, 0.4865, 0.0772], ["O", 0.8522, 0.8508, 0.8207], ["Hf", 0.5135, 0.5354, 0.8944], ["O", 0.8627, 0.7, 0.5957], ["O", 0.1109, 0.8368, 0.7343], ["Hf", 0.728, 0.3771, 0.721], ["O", 0.3326, 0.2105, 0.8432], ["O", 0.5325, 0.0008, 0.8735], ["Y", 0.8899, 0.052, 0.7816], ["O", 0.6511, 0.5574, 0.7099], ["Hf", 0.0121, 0.8164, 0.5748], ["O", 0.1148, 0.9116, 0.435], ["O", 0.7238, 0.1905, 0.8155], ["O", 0.0731, 0.4279, 0.7747], ["Hf", 0.525, 0.0341, 0.0511], ["Hf", 0.7926, 0.3578, 0.4315], ["O", 0.8002, 0.8501, 0.3322], ["O", 0.9357, 0.7239, 0.138], ["Hf", 0.7991, 0.6773, 0.7819], ["O", 0.9658, 0.282, 0.4595], ["O", 0.3741, 0.8979, 0.3204], ["Hf", 0.2782, 0.5941, 0.0609], ["O", 0.6736, 0.6632, 0.234], ["O", 0.6125, 0.9997, 0.3871], ["O", 0.8572, 0.4438, 0.6093], ["O", 0.5651, 0.3636, 0.8334], ["O", 0.9217, 0.9801, 0.5897], ["O", 0.188, 0.6871, 0.2033], ["O", 0.3554, 0.4158, 0.1904], ["O", 0.0374, 0.0191, 0.9188], ["Y", 0.0514, 0.4661, 0.5496], ["Hf", 0.7028, 0.2871, 0.0019], ["O", 0.4644, 0.6166, 0.0741], ["O", 0.3437, 0.4448, 0.9474], ["Hf", 0.1827, 0.2766, 0.7468], ["Hf", 0.5206, 0.5092, 0.2503], ["O", 0.9334, 0.0598, 0.3367], ["O", 0.661, 0.5046, 0.4068], ["Hf", 0.0332, 0.1124, 0.4909], ["Hf", 0.7723, 0.6147, 0.0817], ["O", 0.8073, 0.4185, 0.8897], ["O", 0.4029, 0.1887, 0.2989], ["Hf", 0.0319, 0.5657, 0.2344], ["O", 0.7203, 0.2225, 0.3249], ["O", 0.3647, 0.7546, 0.5747], ["O", 0.2019, 0.1511, 0.418], ["O", 0.9322, 0.624, 0.8993], ["O", 0.6705, 0.6602, 0.9275], ["Y", 0.5067, 0.5911, 0.5523], ["O", 0.6923, 0.1231, 0.0967], ["O", 0.1774, 0.2172, 0.1799], ["O", 0.1429, 0.6516, 0.5829], ["Hf", 0.3137, 0.2732, 0.0407], ["Y", 0.0323, 0.8123, 0.9448], ["Hf", 0.0342, 0.1173, 0.0746], ["O", 0.4406, 0.4123, 0.4223], ["O", 0.2238, 0.3481, 0.5738], ["O", 0.4615, 0.1319, 0.6254], ["O", 0.6736, 0.2864, 0.5668], ["O", 0.0521, 0.1612, 0.6843]]}, "structure_after_r2scan": {"lattice_angstrom": [[10.776, -0.003, 0.068], [-0.003, 10.624, -0.191], [0.068, -0.191, 10.397]], "sites_fractional": [["Hf", 0.5109, 0.1674, 0.784], ["O", 0.4432, 0.6585, 0.346], ["O", 0.351, 0.0603, 0.0789], ["Hf", 0.5577, 0.8289, 0.3213], ["O", 0.5157, 0.2222, 0.0106], ["O", 0.4012, 0.6, 0.7583], ["O", 0.2104, 0.7081, 0.9264], ["O", 0.608, 0.8983, 0.1519], ["Hf", 0.2786, 0.0466, 0.2617], ["O", 0.8953, 0.4701, 0.1261], ["O", 0.9947, 0.7168, 0.3893], ["Y", 0.2584, 0.7455, 0.4031], ["Hf", 0.9888, 0.8711, 0.2676], ["O", 0.6407, 0.4455, 0.0962], ["Y", 0.5455, 0.1851, 0.4408], ["O", 0.9013, 0.2323, 0.0205], ["O", 0.6288, 0.7495, 0.486], ["Hf", 0.9943, 0.3994, 0.9587], ["Hf", 0.7604, 0.0338, 0.2489], ["O", 0.8994, 0.5112, 0.376], ["Hf", 0.2801, 0.3316, 0.3707], ["Hf", 0.2516, 0.7155, 0.7257], ["O", 0.9022, 0.9622, 0.1119], ["O", 0.1313, 0.2607, 0.9517], ["O", 0.1318, 0.957, 0.1665], ["Hf", 0.7867, 0.6746, 0.4098], ["O", 0.151, 0.4703, 0.3587], ["O", 0.1177, 0.4849, 0.0768], ["O", 0.8429, 0.8706, 0.8262], ["Hf", 0.5066, 0.5349, 0.8936], ["O", 0.8566, 0.7065, 0.6004], ["O", 0.1024, 0.8367, 0.7412], ["Hf", 0.7253, 0.3844, 0.7247], ["O", 0.3358, 0.2033, 0.8427], ["O", 0.5351, 0.9973, 0.857], ["Y", 0.8948, 0.0653, 0.7892], ["O", 0.6464, 0.5617, 0.7111], ["Hf", 0.0076, 0.8178, 0.5784], ["O", 0.1131, 0.9129, 0.4371], ["O", 0.721, 0.1962, 0.8166], ["O", 0.0747, 0.4291, 0.7816], ["Hf", 0.53, 0.026, 0.0401], ["Hf", 0.7963, 0.3586, 0.4306], ["O", 0.8058, 0.8531, 0.3321], ["O", 0.9382, 0.7132, 0.1431], ["Hf", 0.7797, 0.7006, 0.7858], ["O", 0.9657, 0.2806, 0.4593], ["O", 0.3778, 0.8984, 0.321], ["Hf", 0.2704, 0.5939, 0.0598], ["O", 0.6768, 0.6638, 0.2315], ["O", 0.6175, 0.0036, 0.379], ["O", 0.858, 0.445, 0.6154], ["O", 0.5543, 0.3649, 0.8201], ["O", 0.923, 0.9857, 0.591], ["O", 0.1857, 0.6847, 0.2133], ["O", 0.3571, 0.4114, 0.1903], ["O", 0.046, 0.0219, 0.9172], ["Y", 0.0505, 0.4654, 0.5561], ["Hf", 0.7064, 0.2792, 0.0073], ["O", 0.4546, 0.6147, 0.0781], ["O", 0.338, 0.4399, 0.9434], ["Hf", 0.1916, 0.2806, 0.7498], ["Hf", 0.5193, 0.509, 0.2495], ["O", 0.9404, 0.0626, 0.3233], ["O", 0.663, 0.5057, 0.4064], ["Hf", 0.0353, 0.1122, 0.4891], ["Hf", 0.7762, 0.6033, 0.0732], ["O", 0.8059, 0.4171, 0.9002], ["O", 0.4042, 0.1884, 0.2948], ["Hf", 0.0308, 0.5617, 0.2412], ["O", 0.7289, 0.2229, 0.3126], ["O", 0.3631, 0.7641, 0.5853], ["O", 0.203, 0.1501, 0.4169], ["O", 0.9055, 0.6396, 0.9011], ["O", 0.6587, 0.6617, 0.9349], ["Y", 0.5057, 0.5974, 0.5545], ["O", 0.6989, 0.1077, 0.0838], ["O", 0.1839, 0.2129, 0.1796], ["O", 0.1436, 0.6536, 0.5816], ["Hf", 0.3201, 0.2685, 0.0417], ["Y", 0.0187, 0.8202, 0.9517], ["Hf", 0.0393, 0.1134, 0.0808], ["O", 0.4432, 0.415, 0.4233], ["O", 0.2276, 0.3536, 0.5757], ["O", 0.4577, 0.1392, 0.6132], ["O", 0.6801, 0.2846, 0.5659], ["O", 0.0604, 0.1674, 0.6845]]}, "run_times": ["r²SCAN and HSE06 on the channel's crystal in our DFT code (8 atoms): 8 s on 16 vCPUs (Intel Xeon).", "melt, quench and vibrations of the glass with PET-MAD, 6 runs (87 atoms): 1,227 to 1,283 s each on 4 vCPUs (AMD EPYC).", "r²SCAN relaxation of the glass in our DFT code, 6 runs (87 atoms): 89 to 566 s each on 16 vCPUs (AMD EPYC, Intel Xeon).", "levels of the glass in our DFT code, once with HSE06 and twice with dielectric-dependent PBE0, 6 runs (87 atoms): 328 to 394 s each on 16 vCPUs (AMD EPYC).", "melt and quench of the insulator on the channel with PET-MAD, 10 runs (267 atoms): 871 to 2,820 s each on 16 vCPUs (AMD EPYC, Intel Xeon).", "r²SCAN relaxation of the stack in our DFT code, 10 runs (363 atoms): 194 to 399 s each on 16 vCPUs (AMD EPYC, Intel Xeon)."]}